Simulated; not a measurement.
{"formula": "Sr4Se3", "space_group": "R-3m", "property": "plasma frequency and Fermi velocity", "method": {"name": "r²SCAN+rVV10", "program": "The DFT code and BoltzTraP2 26.3.1", "known_error": "In our tests on 28 metals, its plasma frequencies missed the measured ones by 13% in the median and were mostly too high, most of all in the magnets Fe and FeSn, at 1.7 and 2.6 times the measured."}, "notes": ["BoltzTraP2 interpolated the bands from 625 irreducible k-points. The sums over the Fermi surface are at 300 K, without spin–orbit coupling. The plasma frequency is Drude's, unscreened. All electrons are taken to have one mean free path λ, which isn't calculated. Correlations that make electrons heavier are left out."], "caution": "Some of these results are doubtful; see the notes after them.", "structure": {"cell": {"a": 4.385, "c": 43.295}, "sites": [["Sr", "6c", 0, 0, 0.1259], ["Sr", "6c", 0, 0, 0.375], ["Se", "3a", 0, 0, 0], ["Se", "6c", 0, 0, 0.2495]], "relaxed_in": "r²SCAN+rVV10", "starting_structure": "a calculated one from the Alexandria database"}, "values": {"plasma_frequency_eV": 1.09, "rms_fermi_velocity_1e5_m_per_s": 2.78, "resistivity_times_mean_free_path_1e-16_ohm_m2": 120, "lowest_plasma_frequency_eV": 0.51, "highest_plasma_frequency_eV": 1.29, "resistivity_times_mean_free_path_along_best_axis_1e-16_ohm_m2": 86.6, "resistivity_times_mean_free_path_along_worst_axis_1e-16_ohm_m2": 517}, "ground_state": {"method": "r²SCAN+rVV10", "program": "dft", "energy_above_hull_meV_per_atom": 45, "magnetic_order": "none"}, "notes_on_the_results": {"notes": ["The plasma frequency is 1.29 eV in the ab plane and 0.51 along c, with a root mean square of 1.09. On their own k-mesh, these sums have 0.20 states per eV and atom at the Fermi level.", "The resistivity times λ is 86.6 × 10⁻¹⁶ Ω m² in the ab plane and 517 along c, with a harmonic mean of 120.", "In this method it has few carriers, whose number rests on a slight overlap of the bands, so these figures are only rough."]}, "run_times": {"this_property": ["r²SCAN+rVV10 single point with band energies, 5 runs (7 atoms, 196 k-points): from 18 s (bands at 48 k-points) to 2.8 min (bands at 264 k-points) on 4 vCPUs, summing to 5.3 min.", "r²SCAN+rVV10 single point with band energies, 2 runs (7 atoms, 196 k-points, bands at 320 k-points): 3 s each on one H100 GPU.", "BoltzTraP2, band interpolation and Boltzmann transport, 4 runs (7 atoms, 3 bands): from 4 s (48 irreducible k-points) to 5 s (625 irreducible k-points) on 4 vCPUs (Intel Xeon), summing to 18 s.", "Together these used 23 vCPU-minutes and 6 s of an H100."]}}